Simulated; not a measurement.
{"formula": "Zr5TiRh6", "space_group": "C2/m", "property": "electric field gradients and quadrupole couplings", "method": {"name": "r²SCAN", "program": "dft", "known_error": "In our tests on 74 crystals, 83 quadrupole couplings of various elements lay typically 10% from the measured ones, and within 25% four times in five, though small ones can be far off."}, "notes": ["The gradients are for atoms at rest. Vzz is the tensor's principal value of largest size. A coupling is the size of eQVzz/h, for the isotope's tabulated quadrupole moment Q (Stone, IAEA, INDC(NDS)-0833, 2021). A site's number counts its element's sites in the structure's order."], "caution": "Some of these results are doubtful; see the notes after them.", "structure": {"cell": {"a": 15.313, "b": 4.324, "c": 6.497, "beta": 102.24}, "sites": [["Zr", "2a", 0, 0, 0], ["Zr", "4i", 0.324, 0, 0.9116], ["Zr", "4i", 0.3268, 0, 0.4137], ["Ti", "2c", 0, 0, 0.5], ["Rh", "4i", 0.141, 0, 0.3253], ["Rh", "4i", 0.1414, 0, 0.816], ["Rh", "4i", 0.4997, 0, 0.2651]], "relaxed_in": "r²SCAN", "starting_structure": "a guess, made by putting other elements into another crystal's structure, and relaxing or resizing it with learned potentials"}, "values": {"sites": {"Zr1": {"Vzz_1e21_V_per_m2": -3.38, "asymmetry": 0.67, "isotope": "91Zr", "quadrupole_coupling_size_MHz": 14.4, "highest_NQR_line_MHz": 4.02}, "Zr2": {"Vzz_1e21_V_per_m2": 3.25, "asymmetry": 0.77, "isotope": "91Zr", "quadrupole_coupling_size_MHz": 13.8, "highest_NQR_line_MHz": 3.8}, "Zr3": {"Vzz_1e21_V_per_m2": 2.71, "asymmetry": 0.18, "isotope": "91Zr", "quadrupole_coupling_size_MHz": 11.5, "highest_NQR_line_MHz": 3.43}, "Ti": {"Vzz_1e21_V_per_m2": 1.09, "asymmetry": 0.86, "Vzz_axis": "along b", "isotope": "49Ti", "quadrupole_coupling_size_MHz": 6.52, "highest_NQR_line_MHz": 1.29}, "Rh1": {"Vzz_1e21_V_per_m2": 5.86, "asymmetry": 0.38}, "Rh2": {"Vzz_1e21_V_per_m2": 5.57, "asymmetry": 0.31}, "Rh3": {"Vzz_1e21_V_per_m2": -8.78, "asymmetry": 0.03}}}, "ground_state": {"method": "r²SCAN", "program": "dft", "energy_above_hull_meV_per_atom": 0, "magnetic_order": "none"}, "notes_on_the_results": {"notes": ["At Zr1, Zr2, Zr3, Rh1, Rh2 and Rh3, a coarser mesh of k-points may change the gradient by up to a quarter, or by 0.04 × 10²¹ V/m² where it is small.", "Where the asymmetry is near 1, Vzz's sign and axis say little."]}, "run_times": {"this_property": ["r²SCAN single point with electric field gradients, 2 runs (12 atoms): 19 s (540 k-points) and 41 s (1,024 k-points) on 16 vCPUs."]}}